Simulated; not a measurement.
{"formula": "CsHF2", "space_group": "I4/mcm", "property": "Seebeck coefficient against doping and temperature", "of": {"carriers": "holes"}, "method": {"name": "Boltzmann equation at a constant relaxation time, on HSE06's bands with spin–orbit coupling", "program": "The DFT code and BoltzTraP2 26.3.1", "known_error": "In our only tests with gaps over 1 eV in r²SCAN, on three oxides and TiCoSb, whose gaps reach 2.2 eV, it fell short of all 14 measured coefficients, typically by a third. Our tests had bands that were fitted to HSE06's levels at fewer k-points."}, "notes": ["Each mass is that of one parabolic band with as many holes and the same conductivity or Seebeck coefficient.", "The values without an axis are for grains of all orientations side by side.", "While one sign of carrier conducts, the coefficient depends on how the relaxation time changes with energy, and not on its length. The second set of values has scattering in proportion to the density of states, which in doped crystals missed measurements by more, nearly always falling short, and sometimes had the wrong sign.", "Doping only moves the Fermi level in the static crystal's bands, which is crude at 10²¹ per cm³. Phonon drag and polarons are left out, and whether the crystal can be so doped or so heated isn't calculated.", "The remaining notes are on the crystal's structure and ground state.", "The gap of a halide in r²SCAN is typically 25 to 35% too narrow, by our tests."], "caution": "Some of these results are doubtful; see the notes after them.", "values": {"net_doping_per_cm3": [1e+18, 1e+19, 1e+20, 1e+21], "seebeck_coefficient_microvolt_per_K": {"300 K": [671, 474, 284, 140], "600 K": [803, 605, 408, 222], "900 K": [865, 667, 469, 274]}, "seebeck_coefficient_with_scattering_by_density_of_states_microvolt_per_K": {"300 K": [578, 380, 188, 38], "600 K": [702, 504, 307, 122], "900 K": [777, 579, 381, 188]}, "seebeck_coefficient_by_axis_microvolt_per_K": {"a": {"300 K": [675, 478, 287, 137], "600 K": [801, 602, 405, 218], "900 K": [863, 665, 467, 272]}, "c": {"300 K": [663, 466, 277, 147], "600 K": [809, 611, 414, 230], "900 K": [870, 671, 473, 279]}}, "conductivity_over_relaxation_time_1e18_per_ohm_m_s": {"300 K": [0.0065, 0.065, 0.62, 4.9], "600 K": [0.0035, 0.035, 0.35, 3.1], "900 K": [0.0022, 0.022, 0.22, 2.0]}, "conductivity_over_relaxation_time_by_axis_1e18_per_ohm_m_s": {"a": {"300 K": [0.0067, 0.066, 0.64, 5.2], "600 K": [0.0036, 0.036, 0.36, 3.2], "900 K": [0.0022, 0.022, 0.22, 2.1]}, "c": {"300 K": [0.0061, 0.061, 0.58, 4.3], "600 K": [0.0033, 0.033, 0.33, 2.9], "900 K": [0.0021, 0.021, 0.21, 2.0]}}, "fermi_level_below_the_valence_band_top_eV": {"300 K": [-0.13, -0.07, -0.01, 0.07], "600 K": [-0.36, -0.24, -0.12, 0.01], "900 K": [-0.61, -0.43, -0.25, -0.07]}, "conductivity_mass_in_electron_masses": {"300 K": [4.3, 4.4, 4.5, 5.8], "600 K": [8.0, 8.0, 8.1, 9.1], "900 K": [13, 13, 13, 14]}, "seebeck_mass_in_electron_masses": {"300 K": [4.0, 4.0, 4.2, 5.5], "600 K": [5.5, 5.5, 5.5, 5.8], "900 K": [5.9, 5.9, 5.9, 6.0]}, "highest_power_factor_over_relaxation_time_1e10_W_per_m_K2_s": {"300 K": 9.6, "600 K": 15, "900 K": 15}, "doping_at_that_power_factor_per_cm3": {"300 K": 1e+21, "600 K": 1e+21, "900 K": 1e+21}, "seebeck_coefficient_at_that_power_factor_microvolt_per_K": {"300 K": 140, "600 K": 222, "900 K": 274}, "gap_of_these_bands_eV": 8.58}, "structure": {"cell": {"a": 6.116, "c": 7.815}, "sites": [["Cs", "4a", 0, 0, 0.25], ["H", "4d", 0, 0.5, 0], ["F", "8h", 0.1316, 0.6316, 0]], "relaxed_in": "r²SCAN", "starting_structure": "a calculated one from the Materials Project"}, "ground_state": {"method": "r²SCAN", "program": "dft", "energy_above_hull_meV_per_atom": 0, "magnetic_order": "none"}, "notes_on_the_results": {"notes": ["HSE06's levels were calculated at every k-point. A rough fit to them, from r²SCAN's bands, served only to choose the first of those k-points.", "The bands have a gap of 8.58 eV, against a gap of 7.30 eV in r²SCAN with spin–orbit coupling.", "Within 0.3 eV of their top, the valence bands have maxima at Γ (one valley), at Γ (one valley, 0.10 eV lower), at the zone-boundary point k = (0.5, 0.5, 0) (2 valleys, 0.14 eV lower), at Γ (one valley, 0.27 eV lower) and further off at other points. Here k is in the reciprocal axes of the conventional cell. Valleys with a barrier of under 15 meV between them count as one. Where two bands cross, the interpolation can make the crossing look like a valley.", "The sums count the calculated bands' states within 1.2 eV of the band edges, with BoltzTraP2's limit on the Fermi function's argument (fd._FD_XMAX) set to 60. For the second set, our script finds the mean squared velocity at each energy in bins of 0.005 meV, on up to eight randomly shifted k-meshes.", "BoltzTraP2 interpolated the bands from 78 k-points that symmetry leaves distinct, and misses further points near the edges by about 1 meV. As a check, the sums were repeated with those further points in the interpolation, with other random shifts. That changes the given tables of Seebeck coefficients and conductivities by 1% or less, with a coefficient's size taken as at least 86 μV/K and at most 500.", "The highest power factor is sought among the dopings of 10¹⁷ to 10²¹ per cm³ that give the coefficient the carriers' own sign, and leave the Fermi level within 0.5 eV of the gap. At 300, 600 and 900 K it is still rising at one of those limits."]}, "run_times": {"this_property": ["r²SCAN+SOC single point with band energies, 2 runs (8 atoms, 75 k-points): 8 s (bands at 40 k-points) and 8 s (bands at 39 k-points) on 16 vCPUs (AMD EPYC).", "r²SCAN+SOC single point with band energies, 2 runs (8 atoms, 75 k-points): 10 s (bands at 9 k-points) and 13 s (bands at 19 k-points) on 4 vCPUs (AMD EPYC).", "Gaussian-process model of a hybrid's correction to the bands, 4 runs: 1 to 3 s each on 4 vCPUs, summing to 7 s.", "HSE06+SOC single point with band energies, 3 runs (8 atoms, 45 k-points, light settings): from 35 s (bands at 20 k-points) to 46 s (bands at 28 k-points) on 16 vCPUs (AMD EPYC), summing to 1.9 min.", "HSE06+SOC single point with band energies (8 atoms, 45 k-points, bands at 98 k-points, light settings): 5.1 min on 16 vCPUs (Intel Xeon).", "BoltzTraP2, band interpolation and Boltzmann transport, 2 runs (8 atoms, 11 bands): 27 s (98 irreducible k-points) and 36 s (78 irreducible k-points) on 4 vCPUs (Intel Xeon).", "BoltzTraP2, band interpolation and search for valleys (8 atoms, 11 bands, 78 irreducible k-points): 3 s on 4 vCPUs (Intel Xeon).", "Together these used 2.1 vCPU-hours."]}}